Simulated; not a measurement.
{"material": "amorphous Lu₀.₈Hf₀.₂O₁.₆ on Ge", "family": "amorphous insulators on silicon, germanium and other cubic channels", "design": {"channel": "Ge", "host": "Lu", "guest": "Hf", "share": 0.2, "nitrogen": 0}, "what": "one periodic stack of amorphous Lu₀.₈Hf₀.₂O₁.₆ and Ge(001), with two interfaces", "formula": "Hf9Lu36Ge88O88", "method": "A stack is periodic, with two abrupt interfaces on Ge(001), and has no native oxide, interlayer, hydrogen or fixed charge. The insulator has just enough extra anions to take the electrons of the faces' cut bonds. The insulator was melted and quenched between the faces by the learned potential PET-MAD, with every mass set to 25 u, under restraints that keep the channel whole, its back bonds free of anions, the anions apart and the film unpolarised. Then r²SCAN relaxed it for up to about eight steps at one k-point, with the channel's inner planes held, and lined up the two sides by the potentials at their atoms. The insulator's edges are medians over 6 cells of the glass alone, which PET-MAD quenched and r²SCAN relaxed. They are from PBE0 with 1/ε∞ of exact exchange, in one snapshot of PET-MAD's zero-point and 300 K vibrations. The channel's edges are HSE06's at r²SCAN's lattice, with the valence edge raised as spin–orbit coupling raises r²SCAN's. The code is our DFT code, but for the channel's lattice and spin–orbit shift and the glass's ε∞, which are VASP's.", "check_against_measurements": {"summary": "This method failed its check, against internal photoemission from one group on 12 channels and photoemission from seven groups on silicon. Between channels, a change in the insulator's conduction edge over the channel's valence edge was 0.68 eV off (root mean square), where 0.5 was allowed and predicting no change gives 0.70. A change of insulator was 0.69 eV off for electrons, against 0.64, and 0.87 for holes, against 0.92. Without silica, both were about twice as far off as predicting no change. Against internal photoemission, the conduction edges of insulators other than silica lay 0.5 eV too low on silicon, on average, and 0.5 eV too high on germanium. Barriers for holes were 0.7 eV too high on average, and Al₂O₃'s and HfO₂'s on silicon 0.9 to 2.3 eV too high. Nine of the alloy channels weren't compared, SiGe among them. The channel's gap, which the barrier for electrons subtracts, is unchecked, as are the density, the permittivity and the bonds.", "properties": {}}, "caveats": ["The potential feels no long-range field, and it sets where the ions near the interface end up, and so the interface's dipole. Melting eight pairs again in r²SCAN moved their mean barriers by up to 0.7 eV, and the standard errors leave that out.", "A stack has a gap if r²SCAN gives it over 0.3 eV at its one k-point. The others are averaged in, and the mean is unsound if they are the majority.", "By our own rule, a cell is partly crystallised if its cations' strongest Bragg peak is over half a perfect crystal's. Glassy ones have 0.15 to 0.4 of it, and some lie between.", "The hybrid's gaps of these glasses can miss those of real films by about 2 eV either way. Silica's is 9.9 eV against a measured 8.9 (Afanas'ev and Stesmans, 2000)."], "this_stack": {"electron_barrier_ev": 2.795, "hole_barrier_ev": 2.401, "r2scan_gap_at_one_k_point_ev": 0.92}, "mean_of_all_stacks": {"electron_barrier_ev": 2.73, "hole_barrier_ev": 2.466, "percent_with_a_gap": 100.0}, "partly_crystallised": false, "strongest_bragg_peak_of_the_cations": 0.212, "mean_atom_of_the_channel_faces": {"bonds_to_insulator_anions": 2.125, "bonds_to_insulator_cations": 0.062, "bonds_along_the_face": 0.0, "share_with_under_four_bonds": 0.0}, "largest_force_left_ev_angstrom": 0.126, "quench_ps": 13.8, "structure_from_learned_potential": {"lattice_angstrom": [[11.361, 0.0, 0.0], [0.0, 11.361, 0.0], [0.0, 0.0, 30.38]], "sites_fractional": [["Ge", 0.9857, 0.9754, 0.4713], ["Ge", 0.2911, 0.2665, 0.4767], ["Ge", 0.9858, 0.4785, 0.4611], ["Ge", 0.2653, 0.7683, 0.4717], ["Ge", 0.4649, 0.982, 0.4697], ["Ge", 0.7609, 0.2681, 0.4635], ["Ge", 0.5087, 0.4748, 0.4674], ["Ge", 0.7774, 0.7513, 0.4636], ["Ge", 0.1415, 0.3655, 0.4258], ["Ge", 0.3706, 0.1246, 0.421], ["Ge", 0.1265, 0.8713, 0.4225], ["Ge", 0.3835, 0.6254, 0.4274], ["Ge", 0.6269, 0.3707, 0.4141], ["Ge", 0.8801, 0.121, 0.424], ["Ge", 0.6215, 0.8714, 0.4264], ["Ge", 0.8836, 0.6207, 0.4138], ["Ge", 0.0055, 0.2483, 0.3769], ["Ge", 0.2451, 0.0, 0.3749], ["Ge", 0.006, 0.7536, 0.3725], ["Ge", 0.2542, 0.5031, 0.3779], ["Ge", 0.4968, 0.2445, 0.3728], ["Ge", 0.7474, 0.9995, 0.3773], ["Ge", 0.501, 0.7484, 0.3767], ["Ge", 0.7494, 0.5008, 0.3711], ["Ge", 0.125, 0.125, 0.3272], ["Ge", 0.375, 0.375, 0.3272], ["Ge", 0.125, 0.625, 0.3272], ["Ge", 0.375, 0.875, 0.3272], ["Ge", 0.625, 0.125, 0.3272], ["Ge", 0.875, 0.375, 0.3272], ["Ge", 0.625, 0.625, 0.3272], ["Ge", 0.875, 0.875, 0.3272], ["Ge", 0.0, 0.0, 0.2805], ["Ge", 0.25, 0.25, 0.2805], ["Ge", 0.0, 0.5, 0.2805], ["Ge", 0.25, 0.75, 0.2805], ["Ge", 0.5, 0.0, 0.2805], ["Ge", 0.75, 0.25, 0.2805], ["Ge", 0.5, 0.5, 0.2805], ["Ge", 0.75, 0.75, 0.2805], ["Ge", 0.125, 0.375, 0.2337], ["Ge", 0.375, 0.125, 0.2337], ["Ge", 0.125, 0.875, 0.2337], ["Ge", 0.375, 0.625, 0.2337], ["Ge", 0.625, 0.375, 0.2337], ["Ge", 0.875, 0.125, 0.2337], ["Ge", 0.625, 0.875, 0.2337], ["Ge", 0.875, 0.625, 0.2337], ["Ge", 0.0, 0.25, 0.187], ["Ge", 0.25, 0.0, 0.187], ["Ge", 0.0, 0.75, 0.187], ["Ge", 0.25, 0.5, 0.187], ["Ge", 0.5, 0.25, 0.187], ["Ge", 0.75, 0.0, 0.187], ["Ge", 0.5, 0.75, 0.187], ["Ge", 0.75, 0.5, 0.187], ["Ge", 0.125, 0.125, 0.1402], ["Ge", 0.375, 0.375, 0.1402], ["Ge", 0.125, 0.625, 0.1402], ["Ge", 0.375, 0.875, 0.1402], ["Ge", 0.625, 0.125, 0.1402], ["Ge", 0.875, 0.375, 0.1402], ["Ge", 0.625, 0.625, 0.1402], ["Ge", 0.875, 0.875, 0.1402], ["Ge", 0.9975, 0.0018, 0.0914], ["Ge", 0.2483, 0.2512, 0.0929], ["Ge", 0.0012, 0.501, 0.0917], ["Ge", 0.2439, 0.756, 0.0917], ["Ge", 0.4924, 0.0055, 0.0916], ["Ge", 0.7467, 0.2527, 0.0918], ["Ge", 0.5001, 0.4963, 0.093], ["Ge", 0.7489, 0.7539, 0.0945], ["Ge", 0.1255, 0.3738, 0.0447], ["Ge", 0.3739, 0.1386, 0.043], ["Ge", 0.1256, 0.8853, 0.0415], ["Ge", 0.3654, 0.6185, 0.0496], ["Ge", 0.6233, 0.375, 0.043], ["Ge", 0.8634, 0.122, 0.0448], ["Ge", 0.6227, 0.8781, 0.0485], ["Ge", 0.88, 0.6376, 0.048], ["Ge", 0.0014, 0.2377, 0.0001], ["Ge", 0.228, 0.0358, 0.9944], ["Ge", 0.9741, 0.7827, 0.9973], ["Ge", 0.254, 0.4959, 0.9972], ["Ge", 0.516, 0.2376, 0.9901], ["Ge", 0.7333, 0.9998, 0.9962], ["Ge", 0.5147, 0.7243, 0.0099], ["Ge", 0.7448, 0.5244, 0.0033], ["O", 0.1605, 0.3527, 0.6648], ["O", 0.3668, 0.7294, 0.6077], ["O", 0.9662, 0.9963, 0.6597], ["O", 0.9024, 0.6306, 0.6734], ["O", 0.4669, 0.0847, 0.7251], ["O", 0.4506, 0.8326, 0.6936], ["Lu", 0.7318, 0.5633, 0.6389], ["O", 0.7546, 0.191, 0.8741], ["O", 0.1083, 0.1338, 0.9752], ["O", 0.866, 0.8934, 0.9826], ["Hf", 0.4672, 0.212, 0.7863], ["O", 0.3783, 0.5168, 0.6875], ["O", 0.167, 0.0675, 0.8589], ["O", 0.7133, 0.695, 0.7033], ["Lu", 0.0427, 0.9609, 0.7306], ["Lu", 0.5672, 0.3445, 0.5613], ["Lu", 0.5198, 0.4506, 0.7271], ["O", 0.453, 0.2532, 0.8522], ["Lu", 0.8439, 0.8096, 0.7984], ["O", 0.195, 0.708, 0.5156], ["O", 0.2529, 0.7848, 0.8645], ["O", 0.2749, 0.9929, 0.9415], ["Hf", 0.8405, 0.5729, 0.7327], ["O", 0.8151, 0.4239, 0.7779], ["O", 0.811, 0.5111, 0.9506], ["Lu", 0.0586, 0.1958, 0.6699], ["O", 0.677, 0.8741, 0.7692], ["Lu", 0.3308, 0.1322, 0.8833], ["O", 0.7602, 0.7271, 0.9028], ["O", 0.2565, 0.2198, 0.5304], ["O", 0.9565, 0.0117, 0.8898], ["O", 0.7613, 0.9384, 0.8494], ["Lu", 0.7792, 0.1082, 0.6399], ["O", 0.4824, 0.0672, 0.5187], ["O", 0.7436, 0.7451, 0.6165], ["O", 0.344, 0.518, 0.8705], ["O", 0.6058, 0.4821, 0.5124], ["O", 0.5504, 0.6079, 0.6292], ["O", 0.611, 0.1124, 0.9845], ["O", 0.0603, 0.5086, 0.8701], ["O", 0.8349, 0.0183, 0.5781], ["Lu", 0.3681, 0.6678, 0.8237], ["Lu", 0.6587, 0.0612, 0.5467], ["O", 0.4086, 0.4114, 0.5911], ["O", 0.6287, 0.8819, 0.5593], ["Lu", 0.1446, 0.1846, 0.7977], ["O", 0.3839, 0.3275, 0.7441], ["O", 0.0933, 0.1376, 0.7352], ["Hf", 0.1142, 0.6905, 0.7513], ["Lu", 0.9821, 0.4276, 0.8119], ["O", 0.9493, 0.7765, 0.8569], ["O", 0.5965, 0.4997, 0.8747], ["O", 0.9647, 0.9777, 0.799], ["O", 0.622, 0.6191, 0.9866], ["Lu", 0.2328, 0.439, 0.7276], ["Lu", 0.3735, 0.8533, 0.9091], ["O", 0.2064, 0.2887, 0.8945], ["O", 0.246, 0.5998, 0.7757], ["O", 0.9443, 0.4315, 0.7109], ["O", 0.435, 0.2063, 0.9392], ["Lu", 0.7949, 0.3023, 0.7214], ["Lu", 0.6081, 0.1213, 0.9097], ["Lu", 0.4918, 0.1249, 0.6544], ["Hf", 0.8473, 0.0978, 0.8274], ["Lu", 0.0797, 0.6472, 0.5634], ["Hf", 0.3789, 0.5613, 0.6248], ["O", 0.5969, 0.35, 0.7823], ["O", 0.7482, 0.643, 0.7908], ["Hf", 0.0305, 0.9957, 0.5889], ["O", 0.4653, 0.7558, 0.9563], ["O", 0.9997, 0.543, 0.5127], ["O", 0.9224, 0.5444, 0.594], ["O", 0.4125, 0.3629, 0.4908], ["O", 0.7168, 0.9798, 0.9366], ["Hf", 0.2039, 0.4641, 0.9016], ["O", 0.7085, 0.4274, 0.5899], ["O", 0.6177, 0.1664, 0.6001], ["O", 0.1393, 0.3624, 0.7829], ["O", 0.6218, 0.3132, 0.9382], ["O", 0.9879, 0.7556, 0.9401], ["Hf", 0.6781, 0.491, 0.8142], ["Lu", 0.6578, 0.0441, 0.7365], ["Lu", 0.5637, 0.7453, 0.7397], ["O", 0.9882, 0.813, 0.5859], ["O", 0.8655, 0.874, 0.4868], ["O", 0.3217, 0.109, 0.7975], ["Lu", 0.032, 0.5044, 0.6535], ["O", 0.2079, 0.9271, 0.7002], ["Lu", 0.8118, 0.5029, 0.539], ["O", 0.8637, 0.3827, 0.4823], ["O", 0.8254, 0.4716, 0.8597], ["O", 0.4419, 0.9706, 0.6176], ["O", 0.0419, 0.016, 0.5219], ["Lu", 0.7904, 0.3498, 0.9119], ["O", 0.5047, 0.7563, 0.8682], ["O", 0.1601, 0.8513, 0.7784], ["O", 0.7704, 0.6783, 0.5152], ["O", 0.3494, 0.1856, 0.6167], ["O", 0.8858, 0.2415, 0.6641], ["O", 0.7061, 0.9563, 0.6729], ["Lu", 0.329, 0.0572, 0.5658], ["O", 0.1894, 0.5273, 0.602], ["Lu", 0.5994, 0.6563, 0.9137], ["O", 0.9404, 0.7992, 0.7345], ["Lu", 0.0528, 0.1674, 0.9021], ["O", 0.3524, 0.8894, 0.4936], ["Lu", 0.4667, 0.3831, 0.9016], ["O", 0.5849, 0.0838, 0.802], ["O", 0.9833, 0.6016, 0.7785], ["Lu", 0.3011, 0.8668, 0.6454], ["Lu", 0.9191, 0.6146, 0.8977], ["O", 0.5231, 0.5806, 0.7777], ["O", 0.7012, 0.4642, 0.7015], ["O", 0.152, 0.5503, 0.9575], ["O", 0.8048, 0.1426, 0.7657], ["Hf", 0.8525, 0.8799, 0.9097], ["Lu", 0.5552, 0.8031, 0.6189], ["O", 0.979, 0.2268, 0.8376], ["Lu", 0.3432, 0.9515, 0.7484], ["O", 0.6898, 0.2292, 0.5127], ["Lu", 0.2339, 0.3198, 0.5963], ["O", 0.0934, 0.1634, 0.6025], ["O", 0.1434, 0.6073, 0.6958], ["Lu", 0.5729, 0.9101, 0.8299], ["O", 0.6567, 0.193, 0.6896], ["O", 0.473, 0.0005, 0.8829], ["O", 0.2, 0.945, 0.5937], ["O", 0.9431, 0.2788, 0.9472], ["Lu", 0.8089, 0.8249, 0.5602], ["O", 0.3489, 0.4342, 0.9565], ["Lu", 0.8402, 0.8146, 0.6715], ["Lu", 0.1018, 0.8919, 0.846], ["O", 0.4384, 0.8291, 0.7876]]}, "structure_after_r2scan": {"lattice_angstrom": [[11.361, 0.0, 0.0], [0.0, 11.361, 0.0], [0.0, 0.0, 30.38]], "sites_fractional": [["Ge", 0.9864, 0.9747, 0.4711], ["Ge", 0.2915, 0.265, 0.4763], ["Ge", 0.9845, 0.4786, 0.46], ["Ge", 0.2645, 0.766, 0.4706], ["Ge", 0.4652, 0.9802, 0.4698], ["Ge", 0.7611, 0.2682, 0.4623], ["Ge", 0.5085, 0.473, 0.4664], ["Ge", 0.778, 0.7526, 0.4626], ["Ge", 0.1409, 0.3658, 0.4258], ["Ge", 0.3722, 0.1226, 0.4214], ["Ge", 0.1262, 0.8702, 0.4223], ["Ge", 0.3831, 0.6246, 0.4274], ["Ge", 0.6266, 0.3699, 0.4135], ["Ge", 0.8812, 0.1207, 0.4244], ["Ge", 0.6219, 0.871, 0.4264], ["Ge", 0.8822, 0.6204, 0.4136], ["Ge", 0.0054, 0.2482, 0.3764], ["Ge", 0.2452, 0.9999, 0.3743], ["Ge", 0.0053, 0.7531, 0.3718], ["Ge", 0.2543, 0.5024, 0.3771], ["Ge", 0.4961, 0.2438, 0.3722], ["Ge", 0.7484, 0.9996, 0.3769], ["Ge", 0.5004, 0.7479, 0.376], ["Ge", 0.7488, 0.5004, 0.3705], ["Ge", 0.125, 0.125, 0.3272], ["Ge", 0.375, 0.375, 0.3272], ["Ge", 0.125, 0.625, 0.3272], ["Ge", 0.375, 0.875, 0.3272], ["Ge", 0.625, 0.125, 0.3272], ["Ge", 0.875, 0.375, 0.3272], ["Ge", 0.625, 0.625, 0.3272], ["Ge", 0.875, 0.875, 0.3272], ["Ge", 0.0, 0.0, 0.2805], ["Ge", 0.25, 0.25, 0.2805], ["Ge", 0.0, 0.5, 0.2805], ["Ge", 0.25, 0.75, 0.2805], ["Ge", 0.5, 0.0, 0.2805], ["Ge", 0.75, 0.25, 0.2805], ["Ge", 0.5, 0.5, 0.2805], ["Ge", 0.75, 0.75, 0.2805], ["Ge", 0.125, 0.375, 0.2337], ["Ge", 0.375, 0.125, 0.2337], ["Ge", 0.125, 0.875, 0.2337], ["Ge", 0.375, 0.625, 0.2337], ["Ge", 0.625, 0.375, 0.2337], ["Ge", 0.875, 0.125, 0.2337], ["Ge", 0.625, 0.875, 0.2337], ["Ge", 0.875, 0.625, 0.2337], ["Ge", 0.0, 0.25, 0.187], ["Ge", 0.25, 0.0, 0.187], ["Ge", 0.0, 0.75, 0.187], ["Ge", 0.25, 0.5, 0.187], ["Ge", 0.5, 0.25, 0.187], ["Ge", 0.75, 0.0, 0.187], ["Ge", 0.5, 0.75, 0.187], ["Ge", 0.75, 0.5, 0.187], ["Ge", 0.125, 0.125, 0.1402], ["Ge", 0.375, 0.375, 0.1402], ["Ge", 0.125, 0.625, 0.1402], ["Ge", 0.375, 0.875, 0.1402], ["Ge", 0.625, 0.125, 0.1402], ["Ge", 0.875, 0.375, 0.1402], ["Ge", 0.625, 0.625, 0.1402], ["Ge", 0.875, 0.875, 0.1402], ["Ge", 0.9986, 0.0011, 0.0918], ["Ge", 0.2491, 0.2502, 0.093], ["Ge", 0.0023, 0.501, 0.0925], ["Ge", 0.2456, 0.7548, 0.0926], ["Ge", 0.4925, 0.0055, 0.0919], ["Ge", 0.7479, 0.2517, 0.0925], ["Ge", 0.5009, 0.4957, 0.0935], ["Ge", 0.7501, 0.7528, 0.0951], ["Ge", 0.1257, 0.3736, 0.045], ["Ge", 0.3777, 0.1411, 0.0424], ["Ge", 0.1293, 0.8853, 0.0423], ["Ge", 0.3667, 0.6183, 0.05], ["Ge", 0.6266, 0.3763, 0.0436], ["Ge", 0.8645, 0.1208, 0.0452], ["Ge", 0.6235, 0.8769, 0.0492], ["Ge", 0.8834, 0.6387, 0.0487], ["Ge", 0.0032, 0.2359, 0.0009], ["Ge", 0.2307, 0.0373, 0.9955], ["Ge", 0.9771, 0.7847, 0.9992], ["Ge", 0.2546, 0.4954, 0.998], ["Ge", 0.5251, 0.2407, 0.9899], ["Ge", 0.7356, 0.9967, 0.9978], ["Ge", 0.5177, 0.7221, 0.011], ["Ge", 0.7492, 0.5258, 0.0049], ["O", 0.1631, 0.3459, 0.6649], ["O", 0.3653, 0.7261, 0.6081], ["O", 0.9737, 0.9858, 0.6602], ["O", 0.9083, 0.6315, 0.6726], ["O", 0.4654, 0.0769, 0.7263], ["O", 0.4457, 0.8317, 0.6958], ["Lu", 0.7336, 0.5618, 0.6392], ["O", 0.7575, 0.1904, 0.8764], ["O", 0.1102, 0.1332, 0.9761], ["O", 0.8695, 0.8948, 0.9842], ["Hf", 0.4711, 0.2121, 0.7886], ["O", 0.3862, 0.5081, 0.6872], ["O", 0.1699, 0.066, 0.8611], ["O", 0.7148, 0.6946, 0.7034], ["Lu", 0.0433, 0.9471, 0.7311], ["Lu", 0.5674, 0.3422, 0.5605], ["Lu", 0.5268, 0.4497, 0.7292], ["O", 0.4576, 0.2558, 0.8538], ["Lu", 0.8462, 0.8095, 0.8001], ["O", 0.1956, 0.7069, 0.5152], ["O", 0.2586, 0.7826, 0.867], ["O", 0.2797, 0.9922, 0.9433], ["Hf", 0.851, 0.5771, 0.733], ["O", 0.8244, 0.4257, 0.7787], ["O", 0.8175, 0.5108, 0.9527], ["Lu", 0.0715, 0.1838, 0.6707], ["O", 0.6789, 0.8736, 0.7705], ["Lu", 0.3341, 0.1329, 0.8833], ["O", 0.7666, 0.7247, 0.9041], ["O", 0.2577, 0.2188, 0.5301], ["O", 0.959, 0.0114, 0.8915], ["O", 0.765, 0.9385, 0.8506], ["Lu", 0.7802, 0.1069, 0.641], ["O", 0.4827, 0.064, 0.519], ["O", 0.7453, 0.7444, 0.6164], ["O", 0.3516, 0.5186, 0.8723], ["O", 0.6055, 0.4811, 0.5113], ["O", 0.5523, 0.6096, 0.6292], ["O", 0.6161, 0.1116, 0.9865], ["O", 0.072, 0.5134, 0.869], ["O", 0.8371, 0.0175, 0.5788], ["Lu", 0.3735, 0.6671, 0.825], ["Lu", 0.6613, 0.0616, 0.5467], ["O", 0.4103, 0.4112, 0.59], ["O", 0.63, 0.8832, 0.5601], ["Lu", 0.1447, 0.1673, 0.7959], ["O", 0.3922, 0.3238, 0.7447], ["O", 0.1451, 0.1024, 0.73], ["Hf", 0.1346, 0.6935, 0.7465], ["Lu", 0.9938, 0.4295, 0.8112], ["O", 0.9536, 0.776, 0.8587], ["O", 0.6098, 0.4932, 0.8777], ["O", 0.9728, 0.9849, 0.7992], ["O", 0.6261, 0.6191, 0.9878], ["Lu", 0.2382, 0.4318, 0.7267], ["Lu", 0.3792, 0.8534, 0.9106], ["O", 0.2104, 0.2901, 0.8967], ["O", 0.2601, 0.6009, 0.7738], ["O", 0.9425, 0.4302, 0.7092], ["O", 0.4389, 0.205, 0.9405], ["Lu", 0.7978, 0.3034, 0.7226], ["Lu", 0.6117, 0.1184, 0.9118], ["Lu", 0.4919, 0.1255, 0.6559], ["Hf", 0.8495, 0.0994, 0.8282], ["Lu", 0.08, 0.6431, 0.563], ["Hf", 0.3839, 0.5577, 0.6251], ["O", 0.6049, 0.3499, 0.7844], ["O", 0.7596, 0.6423, 0.7924], ["Hf", 0.0315, 0.9918, 0.589], ["O", 0.4696, 0.7534, 0.9574], ["O", 0.9981, 0.5434, 0.5114], ["O", 0.9219, 0.5425, 0.5928], ["O", 0.4128, 0.3611, 0.4897], ["O", 0.7171, 0.9748, 0.9384], ["Hf", 0.2094, 0.4645, 0.9027], ["O", 0.706, 0.4283, 0.5891], ["O", 0.6183, 0.1663, 0.6002], ["O", 0.1392, 0.345, 0.7792], ["O", 0.6247, 0.3137, 0.9428], ["O", 0.9923, 0.7565, 0.9423], ["Hf", 0.6881, 0.4908, 0.8155], ["Lu", 0.6582, 0.0437, 0.7371], ["Lu", 0.5662, 0.7455, 0.7401], ["O", 0.9902, 0.811, 0.5843], ["O", 0.8649, 0.875, 0.486], ["O", 0.3271, 0.1096, 0.8018], ["Lu", 0.0327, 0.4983, 0.6529], ["O", 0.1889, 0.8451, 0.7035], ["Lu", 0.81, 0.5035, 0.5379], ["O", 0.8616, 0.3841, 0.4811], ["O", 0.8374, 0.4707, 0.8609], ["O", 0.4408, 0.9697, 0.6199], ["O", 0.0442, 0.0131, 0.5217], ["Lu", 0.7905, 0.3521, 0.9126], ["O", 0.5111, 0.7557, 0.8691], ["O", 0.1662, 0.8558, 0.783], ["O", 0.7687, 0.6794, 0.514], ["O", 0.3509, 0.1871, 0.6174], ["O", 0.896, 0.2243, 0.6701], ["O", 0.7065, 0.9548, 0.6731], ["Lu", 0.3306, 0.0559, 0.5677], ["O", 0.1895, 0.5209, 0.6008], ["Lu", 0.6059, 0.6547, 0.9145], ["O", 0.9327, 0.7946, 0.7365], ["Lu", 0.0543, 0.1692, 0.9021], ["O", 0.3529, 0.8864, 0.4915], ["Lu", 0.4712, 0.3831, 0.9032], ["O", 0.5899, 0.0855, 0.8031], ["O", 0.0015, 0.5989, 0.7743], ["Lu", 0.2989, 0.8559, 0.6468], ["Lu", 0.9281, 0.6139, 0.8993], ["O", 0.5317, 0.5823, 0.7799], ["O", 0.7039, 0.4645, 0.7017], ["O", 0.151, 0.5473, 0.9584], ["O", 0.8069, 0.1424, 0.7666], ["Hf", 0.8561, 0.8795, 0.9111], ["Lu", 0.5584, 0.8052, 0.6198], ["O", 0.9822, 0.2257, 0.8379], ["Lu", 0.3365, 0.9433, 0.7496], ["O", 0.69, 0.2285, 0.5115], ["Lu", 0.2344, 0.3204, 0.5957], ["O", 0.0956, 0.1605, 0.6026], ["O", 0.1507, 0.5896, 0.695], ["Lu", 0.5757, 0.9116, 0.8309], ["O", 0.6576, 0.1931, 0.6903], ["O", 0.4776, 0.001, 0.8844], ["O", 0.2016, 0.9449, 0.5964], ["O", 0.9431, 0.2778, 0.9485], ["Lu", 0.8098, 0.8238, 0.5597], ["O", 0.353, 0.4361, 0.9583], ["Lu", 0.8433, 0.8139, 0.6711], ["Lu", 0.1071, 0.8894, 0.8486], ["O", 0.4391, 0.8316, 0.7891]]}, "definitions": "The barrier for holes is the channel's valence edge less the insulator's, and that for electrons is the insulator's conduction edge less the channel's. By our own rule, the glass's valence edge passes over one filled level for every 20 anions, which in oxides usually puts it 0.2 to 0.7 eV under the highest, and with nitrogen can put it further. Its conduction edge passes over up to as many empty levels that are spread over fewer than ten atoms.", "run_times": ["r²SCAN and HSE06 on the channel's crystal in our DFT code (8 atoms): 44 s on 16 vCPUs (Intel Xeon).", "melt, quench and vibrations of the glass with PET-MAD, 6 runs (104 atoms): 2,492 to 2,646 s each on 4 vCPUs (AMD EPYC).", "r²SCAN relaxation of the glass in our DFT code, 6 runs (104 atoms): 141 to 782 s each on 16 vCPUs (AMD EPYC, Intel Xeon).", "levels of the glass in our DFT code, once with HSE06 and twice with dielectric-dependent PBE0, 6 runs (104 atoms): 577 to 1,160 s each on 16 vCPUs (AMD EPYC, Intel Xeon).", "melt and quench of the insulator on the channel with PET-MAD, 10 runs (221 atoms): 728 to 1,458 s each on 16 vCPUs (AMD EPYC, Intel Xeon).", "r²SCAN relaxation of the stack in our DFT code, 10 runs (221 atoms): 308 to 902 s each on 16 vCPUs (AMD EPYC, Intel Xeon)."]}